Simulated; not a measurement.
{"formula": "Y2Zr3Sn4", "space_group": "P2_1/c", "property": "Mössbauer parameters", "of": {"nucleus": "119Sn"}, "method": {"name": "r²SCAN", "program": "dft", "known_error": "In our tests its isomer shifts missed 27 measured ones by 0.12 mm/s on average, and its splittings were typically a quarter off, and too large for tin(II)."}, "notes": ["The parameters are for atoms at rest. Velocities are for the γ ray of 23.87 keV. The splitting has the sign of eQVzz, for the excited level's tabulated quadrupole moment Q of −132 mb (Stone, IAEA, INDC(NDS)-0833, 2021). A site's number counts its element's sites in the structure's order.", "The isomer shift is against CaSnO₃ or SnO₂, from the density at the nucleus by a straight line that is fitted to the measured shifts of 27 sites. How well it ranks similar crystals hasn't been tested.", "Spin–orbit coupling is left out, which can move the gradients at and beside Sn. In our tests it moved some heavy elements' by next to nothing, and Bi's in Bi₂Se₃ by over half.", "Where the asymmetry is near 1, the signs and Vzz's axis say little."], "structure": {"cell": {"a": 7.871, "b": 7.862, "c": 7.672, "beta": 110.36}, "sites": [["Y", "4e", 0.3141, 0.1705, 0.4426], ["Zr", "2a", 0, 0, 0], ["Zr", "4e", 0.246, 0.6746, 0.2537], ["Sn", "4e", 0.015, 0.1362, 0.6403], ["Sn", "4e", 0.4165, 0.5355, 0.651]], "relaxed_in": "r²SCAN", "starting_structure": "a calculated one from the Alexandria database"}, "values": {"sites": {"Sn1": {"isomer_shift_mm_per_s": 1.75, "quadrupole_splitting_mm_per_s": -1.07, "Vzz_1e21_V_per_m2": 12.2, "asymmetry": 0.57, "Vzz_axis": "at 65° to its shortest bond (to Zr)"}, "Sn2": {"isomer_shift_mm_per_s": 1.78, "quadrupole_splitting_mm_per_s": -1.09, "Vzz_1e21_V_per_m2": 11.5, "asymmetry": 0.95, "Vzz_axis": "at 60° to its shortest bond (to Zr)"}}, "mean_isomer_shift_mm_per_s": 1.77}, "ground_state": {"method": "r²SCAN", "program": "dft", "energy_above_hull_meV_per_atom": 0, "magnetic_order": "none"}, "notes_on_the_results": {"notes": ["By Löwdin's projections, Sn1's valence shell holds 1.32 s and 3.14 p electrons, of which the p orbital along the axis of Vzz holds 0.95 electrons, and the two across it 1.10 each on average; Sn2's valence shell holds 1.35 s and 3.17 p electrons, of which the p orbital along the axis of Vzz holds 0.96 electrons, and the two across it 1.10 each on average. These counts move charge from anions to cations, so they compare only between sites with like neighbours, and to about 0.03 electron. In our tests an imbalance of under 0.2 electron followed the gradient poorly. In a few test crystals an s electron was worth about +3.6 mm/s of shift, and a p electron −0.4."]}, "run_times": {"this_property": ["r²SCAN single point with electric field gradients, 2 runs (18 atoms): 20 s (192 k-points) and 34 s (392 k-points) on 16 vCPUs (AMD EPYC).", "r²SCAN single point (18 atoms, 192 k-points): 33 s on 16 vCPUs (AMD EPYC).", "Together these used 23 vCPU-minutes."]}}